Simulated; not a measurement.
{"step": "Mo(NH2)Cl* → Mo(HCl)(NH)*", "face": "β-Mo₂N(001)", "about": "Part of a network of reactions for the thermal atomic layer deposition of Mo2N on itself. The slab was cut from the crystal at rev-vdW-DF2's lattice (a = 4.244, c = 7.987 Å), and is 10.3 Å thick, with its lowest 67% of atoms held and Mo and N outermost. In rev-vdW-DF2 it had the lowest surface energy of 12 endings with the film's own formula, of 8 low-index faces that aren't polar, each in its smallest cell. In rev-vdW-DF2's tests of this slab with Cl, CO and an adatom, a finer k-mesh than the energies' moved an energy of adsorption by up to 0.03 eV (1.3%), a wider cell (where the site was the same) by 0.01 eV (0.4%), and more held layers by 0.01 eV (0.6%), where the percentages are of those energies' mean size. In rev-vdW-DF2 3.5% of the bulk crystal's phonon modes are imaginary, down to 125i cm⁻¹, so it may distort, though this slab didn't. By that functional's static energies this ending would take up more N wherever the film is stable, so a lone fragment here binds to a face that would probably be partly covered. Vibrations are taken on a rigid slab, so by the reduced mass the stretch of a bond to one of its N, other than H's, can be a quarter or more too low. The film is taken to be this form of the crystal, though it may grow in another, or be amorphous.", "method": "Plane-wave PAW DFT in our DFT code. rev-vdW-DF2 made the structures and vibrations, from starts that learned potentials proposed, and r²SCAN+rVV10, optB88-vdW and RPBE are single points on those structures. optB88-vdW is close kin to rev-vdW-DF2, so their agreement shows little, and RPBE has no dispersion, so it binds large fragments too weakly. A star marks what is adsorbed. Each fragment is alone in its cell on a clean face, where a film that grows is crowded and rough. Energies are electronic, with no zero-point energy unless they say so. The slab is Mo72N36, with its lowest 72 atoms held, in a cell of 1.08 nm² by 27.5 Å, with a dipole correction. Its k-mesh is 2×2 shifted for structures and 3×3 shifted for energies, which are extrapolated from a Gaussian smearing of 0.2 eV. Each energy had a search for lower electronic states. rev-vdW-DF2's also tested for a magnet, and the other methods have spin only where it found one. Wavenumbers are with the slab held still, so by the reduced mass the stretch of a bond to one of its atoms is too low, by up to about half where that atom is much the lighter. Reactants and products are each at their lowest found, and apart, from runs that aren't among those timed here. Atoms count as bonded within 1.22 times the sum of their covalent radii plus 0.1 Å, and hollows of different stacking aren't told apart.", "search": "The learned potential PET-MAD began 18 scans and 40 guesses with the bonds half made, and refined the lowest, which it also tried at 24 other places. Another learned potential climbed from 32 copies of the lowest tops. DFT tried 2 of the lowest paths, and a lower one may exist. Moves between sites and conformers are taken to be faster than the step. One calculator jumped between all these structures, which is the likely cause of any warning on its trajectory's energy.", "known_errors": ["Against 15 barriers of small molecules on Ru, Rh, Ir and NiAl, derived from measurements (three are those of functionals that match molecular beams, one of them RPBE), the mean absolute error was 0.41 eV (46% of the mean size) in rev-vdW-DF2, 0.50 (55%) in r²SCAN+rVV10, 0.35 (39%) in optB88-vdW and 0.16 (18%) in RPBE. On average rev-vdW-DF2 put the 7 from the gas 0.56 eV (77%) too low, the 5 splittings on the surface 0.29 eV (31%) too low and the 3 recombinations 0.28 eV (22%) too high. In rev-vdW-DF2, 29 differences between them of over 0.2 eV (0.87 on average) were 58% off, and 86% had the right sign. So rev-vdW-DF2 missed our pass mark (0.2 eV and 25%, with differences under 50% off and 85% right in sign). RPBE met it. Trends between faces are barely tested. No measured case had a halogen, a precursor or a large ligand, or was on Mo or a silicide.", "In all 26 whole reactions that were checked against tabulated enthalpies (of metal halides, carbonyls and RuO₄), all four methods put the way from the gaseous precursor to the film too far uphill, by a mean 1.6 to 1.9 eV a molecule (47% to 57% of the mean size). Their spread doesn't show this error, and how it's shared among the steps is unknown.", "A random 162 steps were searched again on PET-MAD alone, about three times as hard and from another seed. In rev-vdW-DF2 its top was over 0.1 eV lower (about 14% of a typical barrier) in 24, and that much higher in 11. Only 10 of the lower ones were converged saddles that lead to the products, and those were at most 0.5 eV lower.", "As a test of the program alone, VASP made r²SCAN+rVV10 single points on the same structures for 1099 steps of smaller fragments without spin. Its barriers differed from our DFT code's by a mean 0.004 eV (0.6% of their mean size), and by at most 0.03."], "outcome": "The top is a saddle that was converged on DFT's forces, with a negative curvature along its mode. DFT relaxations from its two sides gave the structures before and after it. Those could stop at 0.05 eV/Å, so either may be a shelf and no true minimum.", "top_above_the_reactants_eV": {"rev-vdW-DF2": 2.69, "r²SCAN+rVV10": 2.78, "optB88-vdW": 2.8, "RPBE": 2.7, "range": "0.11 eV, 4% of their mean size (0.11 eV without RPBE)"}, "reaction_energy_eV": {"rev-vdW-DF2": 2.6, "r²SCAN+rVV10": 2.76, "optB88-vdW": 2.67, "RPBE": 2.58, "range": "0.18 eV, 7% of their mean size (0.16 eV without RPBE)", "signs": "agree"}, "rates": {"about": "By transition-state theory, at kT/h over the highest in free energy of the top and the two sides, with no tunnelling, diffusion or count of equivalent paths. Where two fragments meet, a constant is per site, and is to be multiplied by both coverages. The adsorbate's atoms vibrate harmonically on a rigid slab, with imaginary modes and those under 50 cm⁻¹ raised to that, which understates the entropy of what is loosely bound.", "°C": [200, 300, 400], "forward": {"rev-vdW-DF2_zero_point_change_to_the_top_eV": -0.18, "rev-vdW-DF2_prefactor_over_the_top_at_300_°C_per_s": "6.6e+13", "log10_rate_constant_per_s": {"rev-vdW-DF2": [-13.1, -8.3, -4.9], "r²SCAN+rVV10": [-14.0, -9.1, -5.6], "optB88-vdW": [-14.2, -9.2, -5.7], "RPBE": [-13.1, -8.3, -4.9], "range": [1.1, 0.9, 0.8], "range_without_RPBE": [1.1, 0.9, 0.8]}}, "backward": {"rev-vdW-DF2_zero_point_change_to_the_top_eV": -0.02, "rev-vdW-DF2_prefactor_over_the_top_at_300_°C_per_s": "4.5e+12", "log10_rate_constant_per_s": {"rev-vdW-DF2": [11.8, 12.0, 12.1], "r²SCAN+rVV10": [12.7, 12.7, 12.7], "optB88-vdW": [11.5, 11.7, 11.8], "RPBE": [11.6, 11.8, 12.0], "range": [1.2, 1.0, 0.9], "range_without_RPBE": [1.2, 1.0, 0.9]}}}, "in_rev-vdW-DF2": {"apart": {"Mo(NH2)Cl*": "Mo to 4 Mo; Cl to 1 Mo; N to 1 Mo", "Mo(HCl)(NH)*": "Mo to 4 Mo; N to 2 Mo"}, "along_the_path": {"before": {"eV_against_the_top_on_the_structures_mesh": -2.38, "parting_N3–H4_Å": 1.03, "forming_Cl2–H4_Å": 3.91, "bonded": "Mo to 4 Mo; N to 1 Mo"}, "top": {"eV_against_the_top_on_the_structures_mesh": 0.0, "parting_N3–H4_Å": 2.18, "forming_Cl2–H4_Å": 1.33, "bonded": "Mo to 5 Mo and 1 N; N to 2 Mo"}, "after": {"eV_against_the_top_on_the_structures_mesh": -0.12, "parting_N3–H4_Å": 4.35, "forming_Cl2–H4_Å": 1.32, "bonded": "Mo to 4 Mo; N to 2 Mo"}}, "at_the_top": {"bonds_to_the_slab_Å": {"Mo1–Mo(s)": [2.38, 2.46, 2.83, 2.96, 3.31], "Mo1–N(s)": [2.47], "N3–Mo(s)": [2.16, 2.26]}, "own_bonds_Å": {"Mo1–Cl2": 2.58, "Mo1–N3": 1.99, "Cl2–H4": 1.33, "N3–H5": 1.03}, "bader_charge_e": -0.27, "bader_charges_e": {"Mo1": 0.66, "Cl2": -0.32, "N3": -1.27, "H4": 0.32, "H5": 0.34}, "work_function_eV": {"clean": 4.15, "with_it": 3.68}, "d_band_centre_of_the_bonded_atoms_when_clean_eV": -0.33, "largest_move_of_a_slab_atom_Å": 0.32, "wavenumbers_cm-1": "377i 37 61 121 166 180 199 224 312 429 596 618 744 2420 3303", "structure_Å": "Mo1 0.00 0.00 1.17; Cl2 0.23 0.38 3.71; N3 -0.01 -1.95 1.56; H4 0.18 -0.92 3.46; H5 -0.07 -2.66 2.30; Mo(s) -0.05 -0.77 -2.06; Mo(s) 1.63 0.80 -0.36; Mo(s) -1.41 -2.22 -0.20; N(s) -0.03 2.17 -0.02; Mo(s) 1.28 -2.15 -0.16; Mo(s) -1.85 0.80 -0.24"}}, "doubts": ["Some of these results are doubtful; see the notes after them."], "notes_on_the_results": {"doubts": ["Mo(NH2)Cl* had the program's warning on its electronic state: density in vacuum."]}, "run_times": ["a search for a fragment's poses with the learned potential PET-MAD (113 atoms): 488 s on 16 vCPUs (AMD EPYC).", "a search for a step's saddles with the learned potential PET-MAD (113 atoms): 1,929 s on 16 vCPUs (AMD EPYC).", "rev-vdW-DF2 search for a saddle and its ends in our DFT code, with the learned potential PET-MAD choosing the steps, 2 runs (113 atoms): 361 to 4,999 s each on 16 vCPUs (AMD EPYC, Intel Xeon).", "rev-vdW-DF2 relaxation of a slab in our DFT code (108 atoms): 56 s on 16 vCPUs (AMD EPYC).", "rev-vdW-DF2 single point on a slab in our DFT code, with a search for lower electronic states, 3 runs (108 to 113 atoms): 31 to 1,487 s each on 16 vCPUs (AMD EPYC, Intel Xeon).", "r²SCAN+rVV10 single point on a slab in our DFT code, with a search for lower electronic states, 2 runs (108 to 113 atoms): 227 to 690 s each on 16 vCPUs (AMD EPYC, Intel Xeon).", "optB88-vdW single point on a slab in our DFT code, with a search for lower electronic states, 2 runs (108 to 113 atoms): 89 to 95 s each on 16 vCPUs (Intel Xeon).", "RPBE single point on a slab in our DFT code, with a search for lower electronic states, 2 runs (108 to 113 atoms): 122 to 146 s each on 16 vCPUs (Intel Xeon).", "searches for saddles and their ends with a learned potential, and not DFT (113 atoms): 49 s on one shared H100.", "rev-vdW-DF2 force constants of an adsorbate by finite differences in our DFT code (113 atoms): 2,018 s on 16 vCPUs (Intel Xeon)."]}